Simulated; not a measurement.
{"formula": "Cs2NaLaCl6", "space_group": "Fm-3m", "property": "infrared spectrum", "method": {"name": "r²SCAN+rVV10, from the harmonic vibrations at Γ and the Born charges, with the response to a field in r²SCAN", "program": "dft", "known_error": "In our tests of r²SCAN on 200 measured infrared and Raman lines of 41 crystals, half of the frequencies were within 1.6% and nine in ten within 7%, soft ones worst, but no intensity was compared with a measurement."}, "notes": ["By symmetry, the optical modes are A1g + Eg + 2T2g, seen in Raman spectra alone; 4T1u, seen in infrared spectra alone; and T1g + T2u, seen in neither.", "Only a few kinds of bond are examined in naming a mode's motion, so it may also stretch others.", "The lines are at their harmonic, transverse frequencies, and a negative one is imaginary. Stability away from Γ wasn't calculated. Intensities are areas, averaged over directions and for a mole of the formula as it's written. A relative one has the largest as 100, and is null where symmetry forbids the line. Only the main shares of the kinetic energy are given.", "The remaining notes are on the crystal's structure and ground state.", "The gap of a halide in r²SCAN+rVV10 is typically 25 to 35% too narrow, by our tests."], "caution": "Some of these results are doubtful; see the notes after them.", "structure": {"cell": {"a": 10.897}, "sites": [["Cs", "8c", 0.25, 0.25, 0.25], ["Na", "4a", 0, 0, 0], ["La", "4b", 0.5, 0.5, 0.5], ["Cl", "24e", 0.2471, 0, 0]], "relaxed_in": "r²SCAN+rVV10", "starting_structure": "a calculated one from the Materials Project"}, "values": {"infrared_active_lines": 4, "strongest_line_cm-1": null, "as_calculated_for_the_unstable_structure": {"strongest_line_cm-1": 258, "its_intensity_km_per_mol": 929, "total_intensity_km_per_mol": 1395, "highest_polar_longitudinal_frequency_cm-1": 295, "lines": [{"frequency_cm-1": -31, "symmetry": "T1g", "relative_intensity": null, "raman_active": false, "kinetic_energy": "Cl 100%"}, {"frequency_cm-1": 39, "symmetry": "T2g", "relative_intensity": null, "raman_active": true, "kinetic_energy": "Cs 100%"}, {"frequency_cm-1": 44, "symmetry": "T1u", "relative_intensity": 18, "raman_active": false, "kinetic_energy": "Cs 58%, Cl 28%"}, {"frequency_cm-1": 59, "symmetry": "T2u", "relative_intensity": null, "raman_active": false, "kinetic_energy": "Cl 100%"}, {"frequency_cm-1": 86, "symmetry": "T1u", "relative_intensity": 32, "raman_active": false, "kinetic_energy": "Cl 62%, La 31%"}, {"frequency_cm-1": 105, "symmetry": "T2g", "relative_intensity": null, "raman_active": true, "kinetic_energy": "Cl 100%"}, {"frequency_cm-1": 191, "symmetry": "T1u", "relative_intensity": 0, "raman_active": false, "kinetic_energy": "Na 79%, La 19%", "motion": "stretches Na–Cl"}, {"frequency_cm-1": 229, "symmetry": "Eg", "relative_intensity": null, "raman_active": true, "kinetic_energy": "Cl 100%", "motion": "stretches La–Cl"}, {"frequency_cm-1": 258, "symmetry": "T1u", "relative_intensity": 100, "raman_active": false, "kinetic_energy": "Cl 75%, La 16%", "motion": "stretches La–Cl and Na–Cl"}, {"frequency_cm-1": 287, "symmetry": "A1g", "relative_intensity": null, "raman_active": true, "kinetic_energy": "Cl 100%", "motion": "stretches La–Cl"}]}}, "ground_state": {"method": "r²SCAN+rVV10", "program": "dft", "energy_above_hull_meV_per_atom": 17, "magnetic_order": "none"}, "notes_on_the_results": {"notes": ["No line or strength counts as a value, since the structure is unstable.", "The Born charges, as means over directions and each element's atoms, are 1.30 for Cs, 1.24 for Na, 3.54 for La and −1.23 for Cl. A line's dipole needn't follow from the mean Born charges, since their principal values run from −1.91 to −0.89 for Cl. A flat surface's strongest phonon polariton, at which the permittivity is −1, lies at 285 cm⁻¹.", "An imaginary frequency means that in r²SCAN+rVV10 the crystal would distort along that vibration. Moving the atoms along the vibration at 31i cm⁻¹ would lower the space group to I4/m, R-3 or C2/m, or further, depending on how its components are combined."]}, "run_times": {"this_property": ["r²SCAN+rVV10 finite-difference Γ-point phonons with their ground state (10 atoms, 3×3×3 k-mesh): 13 s on 16 vCPUs (AMD EPYC).", "r²SCAN DFPT permittivity and Born charges with their ground state (10 atoms, 3×3×3 k-mesh, further k-points of its own for the field's response): 22 s on 4 vCPUs (AMD EPYC).", "Together these used 4.9 vCPU-minutes."]}}